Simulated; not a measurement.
{"formula": "InGaHfF6", "space_group": "C2", "property": "spin–orbit splittings at the band edges", "method": {"name": "r²SCAN with spin–orbit coupling", "program": "dft", "known_error": "In our tests on 11 semiconductors with no atom heavier than tellurium, r²SCAN's split-off energies were typically 5% under the measured ones (in Carrier and Wei, arXiv:cond-mat/0403409), while its gaps are usually too narrow, and its spin splittings have had only one test against measurement (Sakano et al., arXiv:1205.3005)."}, "notes": ["The bands, and so the gap, were made self-consistent with spin–orbit coupling, with no atom moved.", "Coordinates of k are in the reciprocal axes of the conventional cell.", "The remaining notes are on the crystal's structure and ground state.", "The gap of a halide in r²SCAN is typically 25 to 35% too narrow, by our tests."], "caution": "The crystal's structure or ground state is in some doubt; see the notes after the results.", "structure": {"cell": {"a": 6.009, "b": 11.808, "c": 5.027, "beta": 87.19}, "sites": [["In", "2a", 0, 0, 0], ["Ga", "2b", 0, 0.348, 0.5], ["Hf", "2b", 0, 0.6941, 0.5], ["F", "4c", 0.1229, 0.5785, 0.2514], ["F", "4c", 0.1261, 0.8201, 0.2625], ["F", "4c", 0.2034, 0.2063, 0.3262]], "relaxed_in": "r²SCAN", "starting_structure": "a calculated one from the Alexandria database"}, "values": {"r²SCAN_gap_without_the_coupling_eV": 3.84, "r²SCAN_gap_with_the_coupling_eV": 3.79, "valence_top_at": "Γ", "conduction_bottom_at": "near k = (0.58, 0, 0.5)", "valence_spin_splitting_meV": 0, "valence_spin_splitting_coefficient_α_eV_Å": "under 0.05", "conduction_spin_splitting_meV": 56}, "ground_state": {"method": "r²SCAN", "program": "dft", "energy_above_hull_meV_per_atom": 167, "magnetic_order": "none"}, "notes_on_the_results": {"notes": ["Without the coupling, neither edge is a threefold level that lies clear of the other bands, so no split-off energy is given.", "Spins at the valence edge: the band's two branches lie within 1 meV of each other. Near Γ they have no splitting that is linear in k, or one with a coefficient under 0.05 eV Å. The fit gives about 0.019, which is too small to be resolved here.", "Spins at the conduction edge: the band's two branches lie 56 meV apart, with their spins along [1 0 −2]. The edge is a valley away from the k-points at which time reversal makes them meet, so it has no linear coefficient. Of such points the band comes nearest to the edge at the zone-boundary point k = (0.5, 0.5, 0.5), 31 meV higher, near which its branches part by 2αk, with α of 0.49 eV Å roughly along [1 0 −3], 0.12 roughly along [3 −2 0], and next to nothing at right angles to both.", "The remaining notes are on the crystal's structure and ground state.", "The crystal's relaxation moved far from the starting structure."]}, "run_times": {"this_property": ["r²SCAN+SOC single point with band energies (9 atoms, 48 k-points, with a search for the band edges over many further k-points): 31 s on 16 vCPUs (AMD EPYC)."]}}